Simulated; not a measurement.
{"formula": "Li4PbRhO6", "space_group": "C2", "property": "effective masses", "method": {"name": "r²SCAN without spin–orbit coupling or phonons, as the bare bands' conductivity masses, averaged over each edge's carriers at 300 K", "program": "The DFT code and BoltzTraP2 26.3.1", "known_error": "Our tests don't cover masses that fail their checks, or that are from a gap under 0.1 eV."}, "notes": ["Carrier masses, by BoltzTraP2 on the DFT code's bands in r²SCAN without spin–orbit coupling, whose gap is 0.08 eV. They are averaged over the carriers in all of a band edge's valleys at 300 K, with one relaxation time. Below, k is in the reciprocal axes of the conventional cell. The figures in these notes are only a guide, and aren't given as values.", "The remaining notes are on the crystal's structure and ground state.", "The magnetic orders were compared without spin–orbit coupling, which is strong on Rh, and can change which is lowest.", "r²SCAN can choose the wrong magnetic order, or give one to a crystal that really has none."], "caution": "Some of these results are doubtful; see the notes after them.", "structure": {"cell": {"a": 5.322, "b": 9.347, "c": 5.134, "beta": 108.28}, "sites": [["Li", "2a", 0, 0, 0], ["Li", "2a", 0, 0.2841, 0], ["Li", "2a", 0, 0.6765, 0], ["Li", "2b", 0, 0.8122, 0.5], ["Pb", "2b", 0, 0.4838, 0.5], ["Rh", "2b", 0, 0.1499, 0.5], ["O", "4c", 0.2217, 0.0031, 0.7345], ["O", "4c", 0.2413, 0.1499, 0.2612], ["O", "4c", 0.2253, 0.305, 0.7356]], "relaxed_in": "r²SCAN", "starting_structure": "a calculated one from the Open Quantum Materials Database"}, "values": {"electron_mass_mₑ": null, "hole_mass_mₑ": null}, "ground_state": {"method": "r²SCAN", "program": "dft", "energy_above_hull_meV_per_atom": 8, "magnetic_order": "ferromagnetic", "kind_of_order_is_decided_in_this_method": false}, "notes_on_the_results": {"notes": ["Electrons, whose edge lies at a point near k = (0.42, 0, −0.48): 3.35 mₑ along b, 4.49 at 11° from the normal to the bc plane and 10.8 at 11° from c, with a harmonic mean of 4.89. Their density-of-states mass, that of one band with both spins which would hold as many carriers as all their valleys do, is 3.98 mₑ. At the edge's own wavevector, the next band of its spin lies 2.44 eV higher. Among the states within 0.1 eV of the edge, that vertical distance falls to about 1.83 eV. The other spin's edge lies about 1.74 eV higher.", "Holes, whose edge lies at the zone-boundary point k = (0, 1, 0): 1.41 mₑ along a, 3.81 normal to the ab plane and 6.14 along b, with a harmonic mean of 2.65. Their density-of-states mass, that of one band with both spins which would hold as many carriers as all their valleys do, is 2.97 mₑ. At the edge's own wavevector, the next band of its spin lies 0.75 eV lower. Among the states within 0.1 eV of the edge, that vertical distance falls to about 0.38 eV. The other spin's edge lies about 0.27 eV lower.", "With a gap under 0.1 eV the masses are unsure, since a slight error in the levels could close it, or change a light mass greatly.", "The remaining notes are on the crystal's structure and ground state.", "The magnetic order is undecided, since the lowest states are too close to rank with confidence.", "The gap depends on the order: in r²SCAN and on the same k-points, another state, with opposed spins and no net moment, has a gap that is 0.14 eV wider.", "Without a U, the gap in r²SCAN of a compound with moments on an open d shell can be several times too narrow."]}, "run_times": {"this_property": ["r²SCAN single point with band energies, 6 runs (12 atoms, 384 k-points, spin-polarised): from 25 s to 56 s (both of those: bands at 320 k-points) on 16 vCPUs, summing to 3.7 min.", "BoltzTraP2, band interpolation and Boltzmann transport (12 atoms, 4 bands, 482 irreducible k-points): 12 s on 4 vCPUs (Intel Xeon).", "Together these used 60 vCPU-minutes."]}}